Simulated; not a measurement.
{"formula": "Ti2FePdSb2", "space_group": "I-42d", "property": "band gap", "method": {"name": "HSE06, without phonons or spin–orbit coupling", "program": "dft", "known_error": "In our tests HSE06 closed several narrow gaps, of up to 0.3 eV, and an optical one of 0.75 eV. A zero can also be false where the real crystal has a lower symmetry."}, "notes": ["The run keeps the crystal's symmetry, so it could miss a gap that needs orbitals or charges to order.", "The remaining notes are on the crystal's structure and ground state.", "r²SCAN's large moments can open a gap in a chalcogenide or pnictide of Fe, Co or Ni that is really a metal, as FeSe is, though a real gap may also be over twice as wide.", "r²SCAN can choose the wrong magnetic order, or give one to a crystal that really has none."], "caution": "Some of these results are doubtful; see the notes after them.", "values": {"band_gap_eV": 0.0}, "structure": {"cell": {"a": 6.061, "c": 11.979}, "sites": [["Ti", "8d", 0.2342, 0.25, 0.125], ["Fe", "4a", 0, 0, 0], ["Pd", "4b", 0, 0, 0.5], ["Sb", "8d", 0.7635, 0.25, 0.125]], "relaxed_in": "r²SCAN", "starting_structure": "a calculated one from the Open Quantum Materials Database"}, "ground_state": {"method": "r²SCAN", "program": "dft", "energy_above_hull_meV_per_atom": 0, "band_gap_eV": 0.48, "band_gap_with_spin_orbit_eV": 0.48, "magnetic_order": "ferrimagnetic"}, "notes_on_the_results": {"notes": ["HSE06's gap comes out well under the semilocal one, so its electrons may have settled in another state.", "The valence and conduction bands overlap, by at least 0.18 eV.", "It isn't counted as a half-metal in HSE06: the spin of the positive moments has a gap of 0.12 eV, but the Fermi level lies at or beyond its upper edge.", "The moments change markedly in HSE06: one on Fe is 2.42 μB, against 1.11 μB in r²SCAN."]}, "run_times": {"this_property": ["HSE06 single point with band energies (12 atoms, 32 k-points, bands at 4 k-points, spin-polarised): 10 min on 16 vCPUs (AMD EPYC).", "HSE06 single point (12 atoms, 32 k-points, spin-polarised): 3.5 min on 16 vCPUs (AMD EPYC).", "Together these used 3.6 vCPU-hours."]}}